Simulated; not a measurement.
{"step": "AlH3(N(CH3)3)* → AlH2(N(CH3)3)* + H*", "covered_by": "CO*, 8 in the cell, or 8.5 a nm²", "face": "NiAl(110)", "about": "Part of a network of reactions for the thermal atomic layer deposition of NiAl on itself. The slab was cut from the crystal at rev-vdW-DF2's lattice (a = 2.881 Å), and is 6.2 Å thick, with its lowest 50% of atoms held and Al and Ni outermost. In rev-vdW-DF2 it had the lowest surface energy of 8 endings of 5 low-index faces that aren't polar, each in its smallest cell, at chemical potentials midway between those of the film's equilibria with its two neighbouring solids. In rev-vdW-DF2's tests of this slab with Cl, CO and an adatom, a finer k-mesh than the energies' moved an energy of adsorption by up to 0.02 eV (1.2%), a wider cell (where the site was the same) by 0.01 eV (1.1%), and more held layers by 0.04 eV (2.9%), where the percentages are of those energies' mean size.", "method": "Plane-wave PAW DFT in our DFT code. rev-vdW-DF2 made the structures and vibrations, from starts that learned potentials proposed, and r²SCAN+rVV10, optB88-vdW and RPBE are single points on those structures. optB88-vdW is close kin to rev-vdW-DF2, so their agreement shows little. RPBE has no dispersion, so it binds large fragments too weakly, to the slab and to each other. A star marks what is adsorbed. Energies are electronic, with no zero-point energy unless they say so. PET-MAD ran with D3 dispersion. The slab is Al32Ni32, with its lowest 32 atoms held, in a cell of 0.94 nm² by 25 Å, with a dipole correction. Its k-mesh is 2×2 shifted for structures and 3×3 for energies, which are extrapolated from a Gaussian smearing of 0.2 eV. Each energy had a search for lower electronic states. rev-vdW-DF2's also tested for a magnet, and the other methods have spin only where it found one. In a bond or a structure the slab's atoms are marked (s) and the layer's (l), and z is from the slab's highest atom under the layer alone. Atoms count as bonded within 1.22 times the sum of their covalent radii plus 0.1 Å, and hollows of different stacking aren't told apart. Wavenumbers are with the slab held still, so by the reduced mass the stretch of a bond to one of its atoms is too low, by up to about half where that atom is much the lighter. The layer is held still too, so the stretch of a heavy atom's bond to one of its light atoms can be several times too low. The layer's copies are spectators, and whatever the equation names is added to them. Every structure has that same count, which stay whole on the slab but are arranged anew, and its energy is taken against the layer alone, as its own search arranged it, which needn't be the lowest way. What is added can squeeze the spectators into the rest of a small cell, which can cost more than on a wide face at this coverage. Only a metal atom that is added, bare or in a complex, may bond to spectators, and not if one of its ligands is their like. Any other bond to one counts as another species, and so as another step. Whether such a layer would form, or last at a process's temperature, isn't tested here. Each reactant and product is at its lowest found, in a cell of its own with the whole layer. But AlH3(N(CH3)3)* was sought by landing the free molecule, so a lower form may lie behind a barrier. A path may pass through such a form, and the values still count from the given one.", "the_layer_alone_in_rev-vdW-DF2": {"copies_by_their_bonds": {"C to 1 Ni": 8}}, "search": "The learned potential PET-MAD began 18 scans and 40 guesses with the bonds half made, tried tops in 80 further arrangements of the spectators, and refined the lowest. DFT tried 2 of its lowest paths, and a lower one may exist. Moves between sites, of the spectators too, are taken to be faster than the step.", "known_errors": ["Against 15 barriers of small molecules on Ru, Rh, Ir and NiAl, derived from measurements (three are those of functionals that match molecular beams, one of them RPBE), the mean absolute error was 0.41 eV (46% of the mean size) in rev-vdW-DF2, 0.50 (55%) in r²SCAN+rVV10, 0.35 (39%) in optB88-vdW and 0.16 (18%) in RPBE. On average rev-vdW-DF2 put the 7 from the gas 0.56 eV (77%) too low, the 5 splittings on the surface 0.29 eV (31%) too low and the 3 recombinations 0.28 eV (22%) too high. In rev-vdW-DF2, 29 differences between them of over 0.2 eV (0.87 on average) were 58% off, and 86% had the right sign. So rev-vdW-DF2 missed our pass mark (0.2 eV and 25%, with differences under 50% off and 85% right in sign). RPBE met it. Trends between faces are barely tested. No measured case had a halogen, a precursor or a large ligand, or was on Mo or a silicide.", "In all 26 whole reactions that were checked against tabulated enthalpies (of metal halides, carbonyls and RuO₄), all four methods put the way from the gaseous precursor to the film too far uphill, by a mean 1.6 to 1.9 eV a molecule (47% to 57% of the mean size). Their spread doesn't show this error, and how it's shared among the steps is unknown.", "That check is of clean faces. Among spectators only two values were checked, water's binding among O on Ru and CO's barrier to burning among O on Rh (with 0.44 of a layer, against the measured 0.5), and the mean absolute error was 0.18 eV (20% of the mean size) in rev-vdW-DF2, 0.33 (37%) in r²SCAN+rVV10, 0.18 (21%) in optB88-vdW and 0.27 (30%) in RPBE. These are too few for a pass.", "A lower arrangement may exist. A fragment that is no step's reactant has seldom had such a start.", "Of 161 random states and tops on covered faces, a search twice as long from another seed found one lower by over 0.1 eV for 29 (18%), by 1.12 eV at most, and only a higher one for 25. It found one for 1 of the 2 that had none.", "In 14 random cases with no spin in the narrower cells, VASP's r²SCAN+rVV10 gave the saddles' heights over their two ends within 0.008 eV of this program's on average (1.0% of their mean size), and 0.04 eV at worst."], "outcome": "The top is a saddle that was converged on DFT's forces, with a negative curvature along its mode. DFT relaxations from its two sides gave the structures before and after it. Those could stop at 0.05 eV/Å, so either may be a shelf and no true minimum.", "top_above_the_reactants_eV": {"covered": {"rev-vdW-DF2": 0.18, "r²SCAN+rVV10": 0.28, "optB88-vdW": 0.17, "RPBE": 0.37, "range": "0.20 eV, 80% of their mean size (0.11 eV without RPBE)"}, "clean": {"rev-vdW-DF2": 0.1, "r²SCAN+rVV10": 0.09, "optB88-vdW": 0.12, "RPBE": 0.1}}, "top_above_the_free_molecule_eV": {"covered": {"rev-vdW-DF2": -0.65, "r²SCAN+rVV10": -0.79, "optB88-vdW": -0.75, "RPBE": 1.24, "range": "2.03 eV, 237% of their mean size (0.14 eV without RPBE)", "signs": "differ, but only by RPBE's"}, "clean": {"rev-vdW-DF2": -1.85, "r²SCAN+rVV10": -2.26, "optB88-vdW": -1.71, "RPBE": -0.95}}, "rise_of_the_top_from_the_clean_face_eV": {"rev-vdW-DF2": 1.2, "r²SCAN+rVV10": 1.47, "optB88-vdW": 0.97, "RPBE": 2.19, "range": "1.22 eV, 84% of their mean size (0.50 eV without RPBE)", "signs": "agree"}, "entrance": "PET-MAD pressed the molecule through the layer onto the slab and lifted it off in several ways, and DFT relaxed only the highest point of the lowest one or two, with the height of its centre held and springs that keep its bonds from stretching far, which can raise it. A point whose layer then moved by over 0.8 Å is passed over, so the easiest way in may be lower. It lay 4.5 Å from the slab, and at -0.33 eV against the free molecule in rev-vdW-DF2. So no clear barrier over the gas was seen, but the potential may hide one further in. The layer moved by up to 0.5 Å in that relaxation, so a point further in may lie higher.", "rates": {"about": "By transition-state theory, at kT/h over the highest in free energy of the top and the two sides, with no tunnelling, diffusion or count of equivalent paths. Where two fragments meet, a constant is per site, and is to be multiplied by both coverages. The adsorbate's atoms vibrate harmonically on a rigid slab, with imaginary modes and those under 50 cm⁻¹ raised to that, which understates the entropy of what is loosely bound. They leave out the layer's own vibrations and the entropy of its arrangements. The products apart have no energy here, so no rise to them is counted.", "°C": [200, 300, 400], "forward": {"rev-vdW-DF2_zero_point_change_to_the_top_eV": -0.01, "rev-vdW-DF2_prefactor_over_the_top_at_300_°C_per_s": "1.3e+12", "log10_rate_constant_per_s": {"rev-vdW-DF2": [10.3, 10.6, 10.8], "r²SCAN+rVV10": [9.3, 9.8, 10.1], "optB88-vdW": [10.4, 10.7, 10.9], "RPBE": [8.3, 8.9, 9.4], "range": [2.1, 1.8, 1.5], "range_without_RPBE": [1.1, 0.9, 0.8]}}, "from_the_gas": {"about": "Of an ideal gas that is trapped at every collision, and then either leaves or takes this step, on 15 sites a nm². It assumes a free way to where the path begins, which may be a ready hole in the layer, so the real chance may be orders of magnitude lower.", "collisions_per_site_and_s_at_10_Pa": [8600.0, 7800.0, 7200.0], "log10_chance_per_collision_if_the_way_in_is_free": {"rev-vdW-DF2": [-0.9, -1.8, -2.5], "r²SCAN+rVV10": [-0.1, -0.7, -1.4], "optB88-vdW": [-0.2, -1.0, -1.7], "RPBE": [-20.9, -18.4, -16.6], "range": [20.8, 17.7, 15.2], "range_without_RPBE": [0.8, 1.1, 1.1]}}}, "in_rev-vdW-DF2": {"apart": {"AlH3(N(CH3)3)*": "Al to 2 Al and 1 Ni; H to 1 Al (×2); H to 1 Ni", "H*": "H to 2 Al and 1 Ni"}, "along_the_path": {"before": {"eV_against_the_top_on_the_structures_mesh": -0.07, "parting_Al1–H17_Å": 1.82, "bonded": "Al to 2 Al and 1 Ni; H to 1 Al (×2); H to 1 Ni; Al to a spectator's O; Al to a spectator's C"}, "top": {"eV_against_the_top_on_the_structures_mesh": 0.0, "parting_Al1–H17_Å": 1.96, "bonded": "Al to 2 Al and 1 Ni; H to 1 Al (×2); H to 1 Ni; Al to a spectator's O"}, "after": {"eV_against_the_top_on_the_structures_mesh": -0.04, "parting_Al1–H17_Å": 2.77, "bonded": "Al to 1 Al and 1 Ni; H to 1 Al (×2); H to 1 Ni; Al to a spectator's O; Al to a spectator's C"}}, "at_the_top": {"bonds_to_the_slab_Å": {"Al1–Ni(s)": [2.48], "Al1–Al(s)": [2.75, 3.1], "H15–Al(s)": [1.83], "H16–Ni(s)": [1.61], "H17–Al(s)": [1.73]}, "own_bonds_Å": {"Al1–N6": 2.03, "C2–N6": 1.5, "N6–C7": 1.49, "N6–C11": 1.49, "Al1–H15": 1.66, "Al1–H16": 1.75, "Al1–H17": 1.96}, "bader_charge_e": 0.25, "bader_charges_e": {"Al1": 2.31, "C2": 0.26, "N6": -1.14, "C7": 0.28, "C11": 0.27}, "work_function_eV": {"the_layer_alone": 5.56, "with_it": 3.65}, "wavenumbers_cm-1": "74 86 94 144 182 202 250 283 297 305 317 349 417 420 531 635 688 796 801 872 962 970 1038 1061 1090 1093 1156 1221 1222 1228 1329 1376 1395 1397 1430 1436 1438 1441 1459 1459 1471 1618 2940 2942 2946 3026 3035 3041 3060 3071 3080", "to_the_nearest_spectators_Å": ["Al1–O(l) 1.91", "H9–O(l) 2.45", "H15–C(l) 2.62"], "structure_Å": "Al1 0.00 0.00 2.10; C2 0.00 1.16 4.68; H3 -0.76 1.86 4.31; H4 1.00 1.51 4.40; H5 -0.08 1.09 5.78; N6 -0.25 -0.20 4.10; C7 -1.61 -0.65 4.50; H8 -1.66 -0.67 5.60; H9 -2.36 0.05 4.11; H10 -1.80 -1.65 4.10; C11 0.77 -1.15 4.64; H12 0.59 -2.15 4.21; H13 1.77 -0.81 4.36; H14 0.67 -1.20 5.73; H15 -0.67 1.48 1.78; H16 0.55 -1.43 1.26; H17 -1.81 -0.68 1.81; Al(s) -0.72 1.56 -0.05; Al(s) -2.25 -0.89 0.15; Ni(s) 0.26 -0.86 -0.22; O(l) 1.81 0.56 2.32; O(l) -3.45 1.80 2.80; C(l) -1.56 3.94 1.72"}}, "notes": ["In RPBE the reactant lies above the free molecule at this structure, so barriers and rates from that state mean little there."], "doubts": ["Some of these results are doubtful; see the notes after them."], "notes_on_the_results": {"doubts": ["On a rigid slab the saddle has no imaginary mode, so its lowest one is left out of the rates."]}, "run_times": ["a search for a fragment's layers with the learned potential PET-MAD (104 atoms): 2,151 s on 16 vCPUs (AMD EPYC).", "anneals by molecular dynamics, and relaxations with a learned potential, and not DFT (80 atoms): 96 s on one shared H100.", "relaxations with a learned potential, and not DFT (80 atoms): 1 s on one shared H100.", "rev-vdW-DF2 relaxation of a slab in our DFT code, 5 runs (80 atoms): 92 to 179 s each on 16 vCPUs (AMD EPYC).", "rev-vdW-DF2 single point on a slab in our DFT code, with a search for lower electronic states, 4 runs (80 to 97 atoms): 23 to 725 s each on 16 vCPUs (AMD EPYC, Intel Xeon).", "a search for a fragment's poses with the learned potential PET-MAD (81 atoms): 918 s on 16 vCPUs (AMD EPYC).", "a search for a step's saddles with the learned potential PET-MAD, 2 runs (81 to 97 atoms): 377 to 1,374 s each on 16 vCPUs (AMD EPYC, Intel Xeon).", "a search for a fragment's poses among spectators with the learned potential PET-MAD (97 atoms): 2,195 s on 16 vCPUs (Intel Xeon).", "rev-vdW-DF2 search for a saddle and its ends in our DFT code, with the learned potential PET-MAD choosing the steps (97 atoms): 453 s on 16 vCPUs (AMD EPYC).", "r²SCAN+rVV10 single point on a slab in our DFT code, with a search for lower electronic states, 2 runs (80 to 97 atoms): 128 to 148 s each on 16 vCPUs (AMD EPYC).", "optB88-vdW single point on a slab in our DFT code, with a search for lower electronic states, 2 runs (80 to 97 atoms): 31 to 43 s each on 16 vCPUs (AMD EPYC).", "RPBE single point on a slab in our DFT code, with a search for lower electronic states, 2 runs (80 to 97 atoms): 49 to 57 s each on 16 vCPUs (Intel Xeon).", "rev-vdW-DF2 force constants of an adsorbate by finite differences in our DFT code, 3 runs (97 atoms): 453 to 816 s each on 16 vCPUs (AMD EPYC, Intel Xeon)."]}